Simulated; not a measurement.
{"fragment": "CHC(O)CCO", "formula": "C4HO2", "face": "Ir(100)", "about": "Part of a network of reactions for the thermal atomic layer deposition of Ir on itself. The slab was cut from the crystal at rev-vdW-DF2's lattice (a = 3.859 Å), and is 7.7 Å thick, with its lowest 60% of atoms held. In rev-vdW-DF2 its surface energy is 22% above that of the lowest face that was tried, (111). In rev-vdW-DF2's tests of this slab with Cl, CO and an adatom, a finer k-mesh than the energies' moved an energy of adsorption by up to 0.009 eV (0.5%), a wider cell (where the site was the same) by 0.02 eV (0.9%), and more held layers by 0.06 eV (3.3%), where the percentages are of those energies' mean size. This face is as it was cut. A real clean Ir(100) takes on a denser, nearly hexagonal top layer, which many adsorbates undo, and which wasn't calculated.", "method": "Plane-wave PAW DFT. rev-vdW-DF2 made the structures and vibrations, from starts that learned potentials proposed, and r²SCAN+rVV10, optB88-vdW and RPBE are single points on those structures. optB88-vdW is close kin to rev-vdW-DF2, so their agreement shows little, and RPBE has no dispersion, so it binds large fragments too weakly. A star marks what is adsorbed. Each fragment is alone in its cell on a clean face, where a film that grows is crowded and rough. Energies are electronic, with no zero-point energy unless they say so. The slab is Ir80, with its lowest 48 atoms held, in a cell of 1.19 nm² by 25 Å, with a dipole correction. Its k-mesh is 2×2 shifted for structures and 3×3 shifted for energies, which are extrapolated from a Gaussian smearing of 0.2 eV. Each energy had a search for lower electronic states. rev-vdW-DF2's also tested for a magnet, and the other methods have spin only where it found one. Free molecules and solids were relaxed in rev-vdW-DF2 too, in cells and meshes of their own, and each method has one cutoff for them and the slab. Atoms count as bonded within 1.22 times the sum of their covalent radii plus 0.1 Å, and hollows of different stacking aren't told apart. Wavenumbers are with the slab held still, so by the reduced mass the stretch of a bond to one of its atoms is too low, by up to about half where that atom is much the lighter.", "search": "The learned potential PET-MAD relaxed 112 starts, which were made by docking it at random sites. It then tried 96 changes to the lowest. Another learned potential relaxed 144 more starts. DFT relaxed 5 of the proposed structures.", "known_errors": ["Against 9 binding energies of H, O and small molecules on Ru, Rh and Ir, derived from measurements, the mean absolute error was 0.33 eV (29% of the mean size) in rev-vdW-DF2, 0.49 (43%) in r²SCAN+rVV10, 0.33 (29%) in optB88-vdW and 0.29 (25%) in RPBE. In rev-vdW-DF2, all of them were too strong. RPBE's error is mostly that of NH₃ and two alkanes, which it binds too weakly or not at all. In rev-vdW-DF2, 7 differences between them of over 0.2 eV (0.61 on average) were 25% off, and 100% had the right sign. So rev-vdW-DF2 missed our pass mark (0.2 eV and 25%, with differences under 50% off and 85% right in sign). Trends between faces are barely tested. No measured case had a halogen, a precursor or a large ligand, or was on Mo or a compound.", "A random 75 early fragments were searched again, about three times as hard and from another seed. In rev-vdW-DF2 that found a state over 0.1 eV lower (3% of a mean formation energy) in 6 of them, by at most 0.8 eV. The larger ones among them had had about 50 to 65 starts on PET-MAD, where later ones have 112."], "first_starts_that_became_something_else_on_PET-MAD": {"cyclo[C(CO)C(O)CH]*": 5, "cyclo[C(O)CC(O)CH]*": 2, "OCCHCCO*": 2, "CC(O)CCO* + H*": 2, "others": 4}, "formation_energy_eV": {"reaction": "4 CH4(g) + 2 H2O(g) → CHC(O)CCO* + 9.5 H2(g)", "rev-vdW-DF2": 4.84, "r²SCAN+rVV10": 5.43, "optB88-vdW": 4.82, "RPBE": 6.41, "range": "1.59 eV, 30% of their mean size (0.61 eV without RPBE)", "signs": "agree"}, "in_rev-vdW-DF2": {"bonded": "C to 2 Ir (×2); C to 1 Ir", "bonds_to_the_slab_Å": {"C1–Ir(s)": [2.1, 2.11], "C5–Ir(s)": [2.04, 2.06], "C6–Ir(s)": [2.21]}, "own_bonds_Å": {"C1–H2": 1.1, "C1–C3": 1.52, "C3–O4": 1.21, "C3–C5": 1.52, "C5–C6": 1.48, "C6–O7": 1.2}, "bader_charge_e": -0.64, "bader_charges_e": {"C1": -0.28, "H2": 0.08, "C3": 1.0, "O4": -1.03, "C5": -0.27, "C6": 0.86, "O7": -1.01}, "work_function_eV": {"clean": 5.81, "with_it": 6.39}, "d_band_centre_of_the_bonded_atoms_when_clean_eV": -2.02, "largest_move_of_a_slab_atom_Å": 0.14, "wavenumbers_cm-1": "60 65 144 204 269 326 333 388 426 512 544 681 684 813 869 920 1015 1143 1650 1695 2979", "poses_and_their_eV_above_it_on_the_structures_mesh": [["C to 2 Ir (×2); C to 1 Ir", 0.0], ["C to 2 Ir (×2)", 0.01], ["C to 2 Ir (×2); C to 1 Ir; O to 1 Ir", 0.2], ["C to 2 Ir (×3); O to 1 Ir", 0.24]], "structure_Å": "C1 0.00 0.00 1.66; H2 -0.01 -0.81 2.40; C3 0.05 1.34 2.37; O4 0.10 1.42 3.58; C5 0.04 2.57 1.47; C6 0.49 3.93 1.85; O7 0.69 4.45 2.91; Ir(s) 1.34 -0.36 0.07; Ir(s) -1.35 -0.34 0.09; Ir(s) 1.44 2.35 -0.02; Ir(s) -1.41 2.40 0.04; Ir(s) 1.30 5.02 0.11"}, "run_times": ["a search for a fragment's poses with the learned potential PET-MAD (87 atoms): 785 s on 16 vCPUs (Intel Xeon).", "relaxations with a learned potential, and not DFT (87 atoms): 15 s on one shared H100.", "rev-vdW-DF2 relaxation of a slab, 6 runs (80 to 87 atoms): 58 to 687 s each on 16 vCPUs (AMD EPYC, Intel Xeon).", "rev-vdW-DF2 single point on a slab, with a search for lower electronic states, 4 runs (80 to 87 atoms): 29 to 833 s each on 16 vCPUs (AMD EPYC, Intel Xeon).", "r²SCAN+rVV10 single point on a slab, with a search for lower electronic states, 2 runs (80 to 87 atoms): 193 to 616 s each on 16 vCPUs (AMD EPYC, Intel Xeon).", "optB88-vdW single point on a slab, with a search for lower electronic states, 2 runs (80 to 87 atoms): 49 to 93 s each on 16 vCPUs (AMD EPYC).", "RPBE single point on a slab, with a search for lower electronic states, 2 runs (80 to 87 atoms): 56 to 62 s each on 16 vCPUs (AMD EPYC).", "rev-vdW-DF2 force constants of an adsorbate by finite differences in the DFT code, 2 runs (87 atoms): 438 to 1,891 s each on 16 vCPUs (AMD EPYC, Intel Xeon)."]}